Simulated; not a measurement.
{"formula": "Y3Ru2Ga", "space_group": "P4/mmm", "property": "optical response and colour of a metal", "method": {"name": "r²SCAN", "program": "dft", "known_error": "In our tests on 21 metals, its reflectance near 633 nm missed the measured one by 4 percentage points in the median, but by 19 to 28 in copper, TiN and AuAl₂, and in an earlier test by 38 in VN."}, "notes": ["The spectrum is that of independent particles, without local fields or spin–orbit coupling. The free electrons' damping isn't calculated, but taken as 0.1 eV. The transitions between bands are smeared by 0.1 eV, and their lifetimes, which would smooth peaks and dips, are left out.", "A reflectance is a flat surface's at normal incidence, and the colour is that of its mirror reflection in daylight. They and ε are means over polarisations. The film is free-standing and has that mean ε, and the sunlight is AM1.5G. The sphere is far smaller than the wavelength, and a value for a range is a mean over photon energy. The dip is the lowest clear local minimum from 390 to 750 nm, and its place is only rough.", "The lowest plasmon is taken as the first energy at which ε₁ rises through zero with an ε₂ under 2, or under 5 if that zero is sharp. The strongest peak of energy loss can lie far higher. Over 8 eV ε₁ often grazes zero, so the plasmon can be many eV wide, and another zero could have counted. Its energy hasn't been tested against measurement."], "values": {"unscreened_plasma_energy_of_free_electrons_eV": 5.29, "least_unscreened_plasma_energy_over_polarisations_eV": 4.34, "polarisation_of_plasmon_and_onset": "across c", "lowest_plasmon_eV": 12.78, "interband_onset_eV": null, "reflectance_percent": {"450 nm": 45, "550 nm": 44, "633 nm": 53, "650 nm": 54}, "permittivity_at_633_nm": {"ε1": -2.5, "ε2": 15}, "dip_in_reflectance": {"wavelength_nm": 530, "reflectance_percent": 44}, "interband_ε2": {"0.5 eV": 19, "0.75 eV": 14, "1 eV": 12, "1.25 eV": 23, "1.5 eV": 21, "2 eV": 14, "3 eV": 13, "5 eV": 8.7}, "plasmonic_quality_−ε1/ε2_at_633_nm": 0.16, "colour_CIELAB": {"L*": 73, "a*": 5, "b*": 1, "C*": 5}, "sunlight_absorbed_by_an_opaque_piece_percent": 44, "daylight_through_a_10_nm_film_percent": 33, "width_of_hyperbolic_range_eV": 0.0, "absorption_of_a_small_sphere_in_water_um2_per_um3": {"400 to 700 nm": 16, "700 to 1350 nm": 6.7}, "mean_interband_ε2_from_800_to_2500_nm": 17}, "structure": {"cell": {"a": 3.461, "c": 10.36}, "sites": [["Y", "1a", 0, 0, 0], ["Y", "2g", 0, 0, 0.3187], ["Ru", "2h", 0.5, 0.5, 0.1652], ["Ga", "1d", 0.5, 0.5, 0.5]], "relaxed_in": "r²SCAN", "starting_structure": "a calculated one from the Alexandria database"}, "ground_state": {"method": "r²SCAN", "program": "dft", "energy_above_hull_meV_per_atom": 36, "magnetic_order": "none"}, "notes_on_the_results": {"notes": ["The free electrons' plasma energy is 5.29 eV (5.7 across c and 4.3 along c). The plasmon is given for light polarised across c, where the crystal conducts best. That polarisation's ε₁ first rises through zero at 1.26 eV, but with an ε₂ of 15 that is too damped to count as a plasmon. The lowest zero that is sharp, or has little loss, is the plasmon at 12.78 eV.", "Up to 8 eV, the mean ε₂ of the transitions between bands has a local peak of 24 at 1.4 eV. For light polarised across c, the ε₂ of the transitions between bands is already over 1 at 0.3 eV, the lowest energy that is looked at, so no onset is given. A clear window, in which it stays under 1 just above the plasmon, is looked for only where the plasmon lies under 5 eV.", "The absorption of a small sphere of it in water has no strong, clear peak between 0.5 and 5 eV, but rises to 56 μm² per μm³ by 5 eV. The sphere's plasmon needs ε₁ near −3.5 and a small ε₂.", "From 3.72 eV to 4.16 eV, ε₁ is negative for one polarisation and positive for another, and that is the widest of several such stretches. But to count as hyperbolic it has to be larger in size than ε₂ in both, and no such range is 0.05 eV wide. Within that stretch it comes nearest at 3.86 eV, where ε is 2.4 + 15i across c and −2.7 + 16i along c."]}, "run_times": {"this_property": ["r²SCAN single point with independent-particle optics (6 atoms, 486 k-points, 101 bands, k·p interpolation between the k-points): 63 s on 4 vCPUs (AMD EPYC)."]}}